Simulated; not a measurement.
{"material": "amorphous Hf₆₆Sr₃₄ oxynitride with 14% N", "family": "amorphous high-κ oxides", "design": {"base": "Hf", "second": "Sr", "second_percent": 34, "third": null, "third_percent": 0, "fourth": null, "fourth_percent": 0, "nitrogen": 14}, "nominal_atomic_percent": {"Hf": 25.87, "N": 8.51, "O": 52.29, "Sr": 13.33}, "method": "One cell of this glass, which learned potentials quenched from the melt and DFT then relaxed. One cell's values scatter about the glass's. Springs kept the hot anions from pairing. So fast a quench leaves more disorder than a real glass has, and the composition may really crystallise or unmix. VASP then calculated the cells in r²SCAN+rVV10 at one k-point, without spin. A cell counts as relaxed if no force is over 0.15 eV/Å. A learned potential proposes how the ions follow a strain or a field, and directions in which it slides are pinned. That can leave one cell's modulus a fifth too high. The moduli are Voigt's averages, an upper bound. Neighbours are counted within 1.32 times the cation's usual distance to its three nearest anions, and their means are over the cations. The mean bond length averages each kind of bond's median. The formation energy is from the elements' crystals and molecules, whose runs had their own cutoff and k-meshes, with no correction. The electrons' responses are plain r²SCAN's. The spectrum is of independent electrons on a finer mesh, with the empty bands raised by HSE06's shift. Tauc's line is fitted where α is 30,000 to 200,000 per cm, and no gap is given where it ends well below the cells' lowest transitions. The index is at 633 nm, from ε∞ in a finite field, with that spectrum's dispersion.", "check_against_measurements": {"summary": "Against measurements on dense films and bulk glasses of oxides and oxynitrides, this method's mean error, and its root-mean-square error in a change, were: density 1% low and 5% (45 cases); Young's modulus 18% low and 21% (29 cases); index 1% high and 3% (34 cases); dielectric constant κ 3% low and 37% (76 cases); Tauc gap 13% low and 23% (31 cases, and 1 with no value). Over amorphous materials of all sorts, they were 1% high and 2% for 50 bond lengths, and 1% high and 13% for 53 coordination numbers. No formation energy or thermal conductivity was compared.", "properties": {"density": {"bar": "met", "least_change_taken_as_resolved": "12%"}, "Young's modulus": {"bar": "missed, with an error in a change of 21% (23% among films), against a bar of 11% and 64% for predicting no change", "least_change_taken_as_resolved": "26%"}, "refractive index": {"bar": "missed, with an error in a change of 4.1% among films, against a bar of 3.5% and 19% for predicting no change", "least_change_taken_as_resolved": "7%"}, "dielectric constant κ": {"bar": "missed, with an error in a change of 37% (45% among films), against a bar of 15% and 90% for predicting no change", "least_change_taken_as_resolved": "57%"}, "Tauc gap": {"bar": "missed, with an error in a change of 23%, against a bar of 9% and 39% for predicting no change", "least_change_taken_as_resolved": "26%"}, "mean bond length": {"bar": "missed, with an error in a change of 2.7% among films, against a bar of 2% and 22% for predicting no change", "least_change_taken_as_resolved": "4%"}, "mean coordination number": {"bar": "missed, with an error in a change of 13% (15% among films), against a bar of 10% and 69% for predicting no change", "least_change_taken_as_resolved": "17%"}}}, "atoms_in_the_cell": {"Hf": 27, "N": 10, "O": 53, "Sr": 14}, "density_g_per_cm3": 7.768, "youngs_modulus_gpa": 93.867, "mean_coordination": 6.366, "mean_bond_length_angstrom": 2.325, "formation_energy_ev_per_atom": -3.255, "static_dielectric_constant": 19.384, "refractive_index": 2.065, "tauc_gap_ev": 4.257, "bulk_modulus_gpa": 94.311, "shear_modulus_gpa": 35.18, "electronic_dielectric_constant": 4.102, "hse06_gap_between_levels_at_gamma_ev": 3.971, "failures": [], "structure_from_the_learned_potential": {"cubic_cell_side_angstrom": 11.467, "positions_angstrom": {"Hf": [[3.936, 2.222, 10.805], [4.261, 6.671, 5.766], [4.739, 3.904, 7.481], [4.782, 9.649, 3.834], [8.114, 5.378, 1.254], [7.871, 2.969, 6.013], [10.406, 5.076, 5.898], [5.457, 7.269, 0.275], [4.906, 7.653, 8.653], [10.75, 7.26, 2.895], [8.02, 6.796, 4.792], [3.422, 2.407, 2.584], [6.572, 4.419, 10.022], [2.231, 3.424, 5.377], [10.384, 8.879, 5.791], [10.662, 1.426, 6.372], [6.535, 9.326, 6.591], [5.739, 1.479, 4.359], [10.117, 7.128, 11.0], [0.88, 1.322, 0.446], [2.238, 9.063, 6.938], [4.021, 10.904, 1.158], [1.955, 1.597, 8.507], [10.026, 10.643, 0.79], [2.199, 8.044, 3.884], [3.911, 10.511, 9.5], [7.542, 8.627, 2.347]], "N": [[0.289, 8.88, 7.244], [4.894, 3.467, 9.529], [7.683, 1.835, 4.358], [2.334, 7.281, 5.805], [9.676, 7.013, 6.084], [9.139, 8.294, 3.644], [5.126, 0.48, 11.273], [2.534, 0.875, 1.618], [1.893, 2.278, 10.36], [2.902, 2.94, 7.296]], "O": [[3.021, 8.524, 8.816], [0.105, 11.185, 11.014], [5.632, 10.575, 8.188], [0.465, 6.521, 10.541], [4.157, 4.67, 5.391], [0.935, 1.826, 5.365], [10.682, 8.666, 0.923], [7.219, 6.368, 2.881], [5.425, 2.726, 2.808], [6.486, 7.098, 6.006], [10.573, 11.155, 5.442], [5.772, 10.972, 5.336], [2.171, 3.786, 3.26], [9.473, 8.394, 9.668], [10.369, 4.905, 7.936], [7.597, 7.712, 0.538], [8.744, 5.521, 10.614], [6.91, 4.297, 7.965], [8.213, 10.458, 1.865], [3.917, 1.02, 9.016], [3.726, 6.634, 0.834], [5.851, 6.409, 9.898], [1.317, 6.965, 2.446], [10.511, 5.541, 3.847], [5.092, 0.01, 2.904], [8.732, 1.651, 7.294], [5.808, 2.375, 6.366], [5.009, 8.792, 10.434], [11.39, 3.03, 0.726], [0.305, 8.791, 4.146], [10.873, 0.495, 2.038], [8.193, 4.873, 5.406], [2.314, 10.948, 8.044], [4.266, 7.513, 3.897], [3.587, 1.824, 4.568], [6.653, 8.95, 4.233], [6.783, 8.293, 8.298], [3.683, 3.514, 0.906], [4.561, 8.549, 6.729], [5.496, 9.01, 1.779], [8.42, 3.589, 1.772], [2.82, 10.296, 11.129], [8.867, 11.332, 10.798], [4.215, 5.921, 7.76], [8.501, 9.666, 6.446], [11.419, 1.346, 8.201], [6.213, 5.219, 0.576], [2.953, 9.962, 5.108], [9.984, 3.082, 5.469], [10.009, 6.157, 1.368], [2.969, 9.526, 2.569], [0.923, 4.778, 5.967], [7.658, 2.826, 10.476]], "Sr": [[1.621, 4.892, 0.888], [8.371, 6.481, 8.148], [10.014, 3.357, 9.885], [1.114, 6.17, 8.062], [8.444, 10.981, 4.308], [7.373, 9.566, 10.258], [6.734, 1.279, 8.851], [4.896, 5.182, 2.694], [10.355, 3.119, 2.963], [3.964, 0.452, 6.548], [10.687, 10.427, 8.898], [1.882, 8.252, 0.32], [7.232, 1.559, 1.127], [1.146, 11.284, 3.808]]}}, "structure_relaxed_by_dft": {"cubic_cell_side_angstrom": 11.456, "positions_angstrom": {"Hf": [[3.932, 2.238, 10.766], [4.295, 6.67, 5.757], [4.754, 3.932, 7.478], [4.783, 9.64, 3.833], [8.11, 5.369, 1.266], [7.858, 2.965, 6.014], [10.384, 5.053, 5.897], [5.468, 7.275, 0.256], [4.933, 7.688, 8.635], [10.746, 7.271, 2.866], [8.049, 6.788, 4.79], [3.382, 2.41, 2.58], [6.584, 4.431, 10.031], [2.244, 3.448, 5.38], [10.396, 8.875, 5.789], [10.643, 1.421, 6.404], [6.546, 9.332, 6.552], [5.733, 1.484, 4.333], [10.081, 7.092, 10.993], [0.874, 1.256, 0.455], [2.277, 9.083, 6.942], [3.971, 10.882, 1.172], [1.945, 1.61, 8.467], [10.015, 10.596, 0.818], [2.205, 8.035, 3.883], [3.943, 10.561, 9.515], [7.517, 8.6, 2.358]], "N": [[0.313, 8.878, 7.251], [4.885, 3.507, 9.519], [7.681, 1.836, 4.334], [2.363, 7.286, 5.813], [9.676, 7.005, 6.107], [9.141, 8.311, 3.641], [5.077, 0.453, 11.218], [2.497, 0.841, 1.664], [1.894, 2.193, 10.365], [2.913, 2.986, 7.298]], "O": [[3.043, 8.543, 8.804], [0.14, 11.05, 11.065], [5.614, 10.577, 8.172], [0.442, 6.512, 10.52], [4.139, 4.667, 5.362], [0.962, 1.821, 5.473], [10.659, 8.606, 0.957], [7.214, 6.374, 2.877], [5.391, 2.732, 2.785], [6.506, 7.097, 6.013], [10.576, 11.151, 5.446], [5.762, 10.972, 5.308], [2.108, 3.765, 3.254], [9.464, 8.389, 9.673], [10.346, 4.86, 7.93], [7.615, 7.685, 0.539], [8.71, 5.496, 10.603], [6.919, 4.258, 7.967], [8.184, 10.431, 1.839], [3.923, 1.073, 8.96], [3.722, 6.641, 0.784], [5.894, 6.428, 9.868], [1.319, 6.935, 2.456], [10.393, 5.569, 3.845], [5.102, 0.003, 2.877], [8.724, 1.652, 7.304], [5.802, 2.381, 6.339], [5.035, 8.81, 10.42], [11.371, 2.972, 0.724], [0.315, 8.781, 4.146], [10.838, 0.465, 2.068], [8.17, 4.866, 5.427], [2.321, 10.969, 8.024], [4.271, 7.513, 3.886], [3.568, 1.822, 4.557], [6.65, 8.936, 4.25], [6.807, 8.328, 8.279], [3.646, 3.514, 0.896], [4.58, 8.557, 6.708], [5.493, 8.976, 1.776], [8.39, 3.568, 1.765], [2.812, 10.264, 11.118], [8.91, 11.341, 10.789], [4.278, 5.942, 7.742], [8.51, 9.664, 6.412], [11.38, 1.351, 8.249], [6.205, 5.223, 0.568], [2.965, 9.957, 5.091], [9.971, 3.06, 5.466], [10.018, 6.103, 1.358], [2.962, 9.51, 2.559], [0.907, 4.795, 5.925], [7.626, 2.802, 10.487]], "Sr": [[1.562, 4.878, 0.88], [8.337, 6.473, 8.14], [9.989, 3.291, 9.862], [1.04, 6.258, 8.018], [8.476, 10.982, 4.271], [7.387, 9.578, 10.253], [6.723, 1.305, 8.828], [4.87, 5.188, 2.662], [10.315, 3.09, 2.957], [3.985, 0.477, 6.539], [10.71, 10.415, 8.928], [1.86, 8.234, 0.29], [7.216, 1.526, 1.128], [1.16, 11.293, 3.86]]}}, "run_times": ["melt and quench on the learned potential PET-MAD-S 1.6 (with VASP's single points, to correct its pressure), 6 runs (97 to 104 atoms): 5,399 to 8,267 s each on 4 vCPUs (AMD EPYC, Intel Xeon).", "r²SCAN+rVV10 relaxation in VASP, 6 runs (97 to 104 atoms): 332 to 894 s each on 16 vCPUs (AMD EPYC, Intel Xeon).", "r²SCAN response to a field in VASP, 4 runs (97 to 104 atoms): 1,707 to 2,622 s each on 16 vCPUs (AMD EPYC).", "r²SCAN+rVV10 force constants in VASP, 4 runs (97 to 104 atoms): 696 to 1,270 s each on 16 vCPUs (AMD EPYC, Intel Xeon).", "r²SCAN+rVV10 elastic constants in VASP, 6 runs (97 to 104 atoms): 1,125 to 2,381 s each on 16 vCPUs (AMD EPYC, Intel Xeon).", "HSE06 levels in VASP, 4 runs (97 to 104 atoms): 284 to 403 s each on 16 vCPUs (AMD EPYC, Intel Xeon).", "r²SCAN optical spectrum in VASP, 4 runs (97 to 104 atoms): 907 to 1,575 s each on 16 vCPUs (AMD EPYC)."]}